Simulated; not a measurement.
{"formula": "PtGaSb", "space_group": "F-43m", "property": "band gap", "method": {"name": "HSE06, without phonons or spin–orbit coupling, but for the values that name the coupling", "program": "dft", "known_error": "In our tests HSE06 closed several narrow gaps, of up to 0.3 eV, and an optical one of 0.75 eV. A zero can also be false where the real crystal has a lower symmetry."}, "structure": {"cell": {"a": 6.26}, "sites": [["Pt", "4a", 0, 0, 0], ["Ga", "4c", 0.25, 0.25, 0.25], ["Sb", "4d", 0.75, 0.75, 0.75]], "relaxed_in": "r²SCAN", "starting_structure": "a calculated one from the Open Quantum Materials Database"}, "values": {"band_gap_eV": 0.0, "band_gap_with_spin_orbit_eV": 0.0}, "ground_state": {"method": "r²SCAN", "program": "dft", "energy_above_hull_meV_per_atom": 139, "band_gap_eV": 0.0, "band_gap_with_spin_orbit_eV": 0.0, "magnetic_order": "none"}, "notes_on_the_results": {"notes": ["When HSE06 is made self-consistent with spin–orbit coupling, there is still no gap."]}, "run_times": {"this_property": ["HSE06 single point with band energies (3 atoms, 6×6×6 k-mesh, bands at 4 k-points): 14 s on 16 vCPUs (Intel Xeon).", "r²SCAN+SOC single point with band energies (3 atoms, 432 k-points, with a search for the band edges over many further k-points): 18 s on 4 vCPUs (Intel Xeon).", "HSE06+SOC single point with band energies (3 atoms, 6×6×6 k-mesh, bands at 2 k-points): 68 s on 16 vCPUs (Intel Xeon).", "Together these used 23 vCPU-minutes."]}}